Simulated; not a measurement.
{"film": "amorphous In–Zn oxide (In:Zn = 1:3)", "defect": "a proton", "series": "Protons in whole cells of amorphous In–Ga–Zn oxides, from film to film", "method": "Plane-wave PAW DFT in our DFT code, at the one k-point (¼, ¼, ¼) and at the film's own fixed lattice. r²SCAN found the structures, with the middle of a smooth cutoff at 330 eV in the searches and then at 540 eV. HSE06, DD-PBE0 and HISS are single points at those structures, at 510 eV. DD-PBE0 has 1/ε∞ = 0.252 of exact exchange, by the film's calculated ε∞, and HISS is a double range-separated hybrid. An even number of electrons was relaxed without spin, and then tested for a lower magnetic state in r²SCAN, but not in the hybrids. \"HSE06, relaxed\" has each structure converged again in HSE06. The search alone was at the k-point (½, ½, ½). A site is named by the metals about its O in the perfect film. The proton was relaxed from three starts on every O, and from more on the lower ones, with no anneal of the film. The hydride was relaxed in holes throughout the cell, and again about the lowest. A minimum or a hop wasn't kept if its atoms that move over 0.5 Å are 20 or more, and form a chain across the cell, and so join their own images. A glass can relax for good when it's disturbed. So at low or limiting minima the defect was undone and the film relaxed, and any gain of over 0.05 eV was added back there, and at each minimum that is nearer to that film than to the first. That test can miss a gain, so a low site may still owe some of its depth to one. It can also find a gain that a form hadn't taken, which puts that form too high. At −1, H was also searched throughout the cell as a hydroxyl beside two electrons that metals trap, mostly by drawing two metals together as the O between them made way. That search was at (¼, ¼, ¼), and passed over any form whose undoing left the glass itself lower. Each such form has its own correction for images. It had no hops, so how fast it arises is unknown. The table's energies are r²SCAN single points at 540 eV on the search's structures. An O's lowest minimum may also be one that the search for hops came upon, and the low sites were searched hardest. The cell's lowest were relaxed again at 540 eV. A linear fit of ours, of the hybrids' energies to interatomic distances, then picked any further minima of charge +1 that a hybrid might put under the lowest, and up to three of those were converged too. One was passed over if it lay in another relaxed film, or if its own or a neighbour's undoing showed a gain in r²SCAN, or by that fit one of over half its depth in a hybrid. No value is the fit's. A formation energy has the Fermi level at the same method's conduction edge, with the atoms at rest, counts O from ½O₂ and H from ½H₂, and has Kumagai and Oba's correction for a charge's images, as the mean over the cell's converged structures at that charge. The level is the Fermi level at which the lowest forms that were found at the two charges tie, wherever they lie in the cell. It's counted from that edge, so one in the gap is negative. Lengths, charges and harmonic wavenumbers are r²SCAN's. In, Ga and Zn count as bonded to O within 2.65, 2.35 and 2.5 Å, and to H within 2.45, 2.2 and 2.25. A bond to O is broken or made if it passes that by 0.15 Å on both sides.", "film's_making": "The film is modelled by 7 cubic, periodic and stoichiometric cells of 153 atoms, with no surface and no hydrogen of their own. A learned potential cooled each from a melt, at 30 K/ps from 1,900 to 700 K, at no pressure. Most compositions were cooled more slowly, but those like this one then tend to crystallise. 3 more of this film's cells were dropped for beginning to crystallise. r²SCAN relaxed the cells to zero pressure, though a cube keeps a shear stress of about 1 GPa, and aged them: it put a vacancy (neutral, and +2) or a proton at each O, or a hydride beside each metal atom, relaxed, undid that and relaxed again, and kept any form that was over 0.04 eV lower with no O–O or metal–metal bond. A wider search can still find lower ones. A sputtered or ALD film isn't made so, and its structure may differ.", "known_errors": "In six cells of different compositions, r²SCAN's search for the proton went on with more starts at every O and about 70% more hops, which lowered the lowest site in one, by 0.06 eV. An anneal by a learned potential, of 32 ps at up to 900 K, then led to a deeper site in two, by 0.12 and 0.18 eV (9 and 15% of the long-range barrier), or in all six, by up to 0.5, if changes that span the cell count. None of those cells was of lowered density. Some of a site's depth in a hybrid may be a gain of the film's that r²SCAN lacks. The remaining tests were of defects at single sites in such films. Forms in five compositions were relaxed again in cells eight times as large, in r²SCAN at the lower cutoff and with no new search. Some bare vacancies then gave their electrons to the band, and fell by 0.4 to 1.5 eV (30% of r²SCAN's gap or more), so the small cell can hold forms that a film wouldn't. They were all three neutral ones whose filled level lay within 0.3 eV of the conduction edge, three of 13 from there to 0.7, and seven of nine at +1 within 0.6, but none of 13 deeper forms. With electrons kept at the defect, 39 levels moved by 0.05 eV (root mean square; 4% of that gap), and 81 formation energies by 0.06, but 20 others, in which more than five atoms move over 0.5 Å, by 0.18 (15%). At the same structures, 16 r²SCAN levels differed in VASP by 0.04 eV, and 40 formation energies by 0.07 (root mean squares; 3 and 5% of the gap). From each method's conduction edge, 29 levels lay on average 0.57 eV higher in r²SCAN than in the RPA with G₀W₀'s edge, and 0.40 higher in HSE06 (19 and 14% of G₀W₀'s gap). DD-PBE0's and HISS's differed from the RPA's by 2 and 5% of it (root mean squares), though their gaps are 17% wider. Those tests were made before the hydroxyl was searched at −1. With about twice the starts its energy stayed within 0.05 eV at 17 of 24 sites, fell at six, by up to 0.3 eV (about 25% of r²SCAN's gap), and rose at one, by 0.4. A site then also starts from the whole cell's other minima, which lowered about one in eight, by a median of 0.3 eV and up to 1.2. Others may be missed by as much. In cells eight times as large, 20 forms with two electrons trapped beside one H were relaxed again too. Five of the nine whose filled level lay over r²SCAN's conduction edge or within 0.3 eV of it gave them to the band, but none of 11 deeper ones. With their electrons kept, their levels moved by 0.05 eV (root mean square; 3% of r²SCAN's gap). With the hydroxyl, 13 r²SCAN levels differed in VASP by 0.02 eV (2% of the gap), and 11 lay on average 0.57 eV over the RPA's, HSE06's 0.36 over, DD-PBE0's 0.04 under and HISS's 0.06 over (19, 12, 1 and 2% of G₀W₀'s gap). The correction for images puts its whole charge at the H, which by a model of two point charges lowers its level by about 0.02 eV.", "lab_check": "We found no measured thermodynamic level or formation energy of this defect in an amorphous film, so those and their trends with composition are unchecked. r²SCAN and HSE06 make H a shallow donor in crystalline ZnO, In₂O₃ and β-Ga₂O₃, as H or muonium is observed to be, while DD-PBE0 and HISS put its (+1/−1) level 0.3 eV under β-Ga₂O₃'s conduction edge. In dense amorphous InGaZnO₄ each method makes the lowest H⁺ stabler than the lowest H⁻ up to the conduction edge, in all eight cells, and in HSE06 no neutral atom was stable at any of 58 sites, as measured carriers and muons imply. A hydroxyl beside two trapped electrons, which was searched after that check, is stabler than the cell's lowest H⁺ at the edge in one of them in DD-PBE0 and HISS, and in none in r²SCAN or HSE06. With no bar set, H⁻'s filled level there (at the 50 or so sites where it stood out from the valence band) was on average 27% shallower in HSE06 than a measured state that grows with H but may be OH's, and 3 to 6% deeper in HISS and DD-PBE0. Five of hydrogen's harmonic wavenumbers in crystalline ZnO and In₂O₃ were 5.3% from measured ones in r²SCAN (root mean square, with the stretches' anharmonicity taken out), which just misses our bar of 5%. HSE06's gap of amorphous InGaZnO₄ is 21% under measured ones, and DD-PBE0's and HISS's are 8 to 9% over.", "cell": {"name": "cell 5", "atoms": "In18 Zn54 O81", "side_Å": 12.4, "film's_density_g/cm³": 6.03, "defects_per_cm³": "5e+20"}, "table_in_r²SCAN": {"columns": "the O and its metals; and at its lowest minimum, H's distances to that O and to the next in Å, the furthest move of an atom of the film in Å, and the energy. Energies are in eV, over the table's lowest.", "rows": ["72 Zn4 0.980 1.97 1.1 0.85", "73 In2Zn2 0.973 2.27 0.9 0.43", "74 In3 0.975 1.89 1.2 0.63", "75 InZn3 0.978 2.07 1.1 0.90", "76 In2Zn2 0.975 1.93 0.8 0.76", "77 In2Zn2 0.976 1.96 0.9 0.79", "78 InZn3 1.036 1.59 0.9 1.49", "79 In2Zn2 0.998 1.68 0.6 1.06", "80 InZn3 0.968 2.58 0.7 0.98", "81 Zn4 0.971 2.39 0.9 1.30", "82 In2Zn2 0.974 2.29 0.8 0.87", "83 In2Zn2 1.007 1.70 0.4 1.59", "84 In3Zn 0.991 1.77 0.6 0.98", "85 InZn3 0.993 1.74 1.1 0.44", "86 InZn3 0.997 1.70 0.7 0.80", "87 Zn4 0.975 2.09 1.1 0.70", "88 InZn3 0.981 2.17 0.7 1.88", "89 In3Zn2 0.974 2.16 0.4 1.27", "90 Zn4 0.991 1.78 0.4 0.93", "91 In2Zn2 0.975 2.18 0.9 0.89", "92 Zn4 0.967 2.83 0.9 1.19", "93 In2Zn 0.987 1.97 0.4 0.93", "94 InZn3 0.969 2.04 0.6 0.87", "95 InZn3 0.987 1.93 0.6 0.83", "96 In2Zn 0.992 1.89 0.5 0.79", "97 In3Zn 0.990 1.69 0.7 1.28", "98 In3Zn 0.971 2.39 0.4 0.86", "99 Zn4 0.984 1.87 0.8 1.45", "100 In2Zn2 0.985 1.61 0.9 1.01", "101 In2Zn 1.072 1.34 0.8 0.16", "102 Zn4 0.966 2.37 0.8 1.22", "103 Zn3 0.977 2.04 0.5 0.85", "104 In2Zn 0.994 1.83 0.3 0.82", "105 Zn4 0.981 1.87 0.6 0.72", "106 In2Zn2 1.007 1.65 0.9 1.09", "107 InZn3 1.029 1.52 1.2 0.87", "108 Zn4 0.967 2.58 1.0 1.43", "109 In3Zn 0.970 2.42 0.7 1.13", "110 InZn3 1.018 1.53 1.1 0.75", "111 InZn3 1.015 1.60 0.8 1.00", "112 InZn3 0.990 1.79 1.3 1.12", "113 InZn3 1.023 1.62 0.7 1.12", "114 Zn4 1.005 1.67 0.7 0.95", "115 InZn3 0.968 2.38 1.1 0.93", "116 InZn3 0.975 2.29 0.7 0.76", "117 In2Zn2 1.036 1.51 0.7 1.03", "118 InZn3 0.990 1.80 1.0 1.06", "119 Zn3 0.981 1.90 1.3 0.66", "120 Zn4 0.987 1.83 0.6 0.58", "121 Zn5 0.969 2.50 0.6 0.92", "122 InZn3 0.979 2.06 1.1 1.19", "123 In2Zn2 1.016 1.56 0.6 1.03", "124 Zn4 0.989 1.70 1.2 0.82", "125 In2Zn2 0.971 2.30 0.3 1.47", "126 InZn2 0.968 2.30 0.8 0.75", "127 InZn2 0.981 1.95 0.7 0.42", "128 Zn4 0.975 1.94 2.0 0.73", "129 InZn3 0.970 2.40 0.7 0.98", "130 In2Zn2 0.982 1.96 1.0 0.86", "131 InZn3 0.977 2.10 0.7 1.38", "132 InZn4 0.985 1.79 0.5 1.19", "133 InZn4 1.012 1.55 0.8 1.16", "134 InZn3 1.004 1.59 0.9 0.65", "135 InZn3 0.969 2.40 0.4 1.01", "136 InZn3 1.023 1.55 0.8 1.12", "137 InZn3 0.985 1.81 0.7 0.70", "138 In3Zn 1.054 1.36 0.9 0.53", "139 In2Zn2 1.003 1.71 0.8 1.15", "140 In2Zn2 1.010 1.62 0.8 1.23", "141 InZn3 1.005 1.57 0.8 1.03", "142 Zn4 0.993 1.73 2.6 0.00", "143 In2Zn2 1.019 1.56 0.6 0.39", "144 Zn4 1.032 1.49 0.9 0.74", "145 Zn4 0.985 1.89 0.9 0.96", "146 Zn4 0.988 1.77 0.8 1.12", "147 Zn4 1.030 1.57 1.1 0.96", "149 Zn4 1.000 1.65 1.2 0.16", "150 In2Zn2 1.005 1.69 1.7 0.58", "151 In2Zn2 0.972 2.12 1.0 0.74", "152 In2Zn2 0.971 2.09 0.8 0.90"], "mean_eV": 0.92, "standard_deviation_eV": 0.32, "mean_by_metals_eV": {"In2Zn": "0.68 at 4 sites", "Zn4": "0.88 at 19 sites", "In2Zn2": "0.94 at 19 sites", "In3Zn": "0.96 at 5 sites", "InZn3": "0.99 at 24 sites"}}, "O_on_which_no_minimum_was_kept": {"In2Zn2": 1}, "cell's_gap_eV": {"r²SCAN": 1.01, "HSE06": 2.14, "DD-PBE0": 2.84, "HISS": 3.02, "HSE06, relaxed": 2.17}, "lowest_at_charge_+1": [{"site": "O 142 (Zn4)", "its_metals_in_the_perfect_film_(and_how_many_O_each_has)": "Zn at 1.92 Å (4 O), Zn at 1.95 Å (4 O), Zn at 1.97 Å (4 O), Zn at 2.16 Å (4 O)", "hydrogen_is": "a hydroxyl", "hydrogen": [{"nearest_O_Å": 0.992, "next_O_Å": 1.73, "between_those_O_Å": 2.72, "nearest_O's_metals": "Zn at 1.91 Å (4 O), Zn at 1.93 Å (4 O)", "Bader_charge_e": 0.62}], "H's_wavenumbers_cm⁻¹": [3158, 1135, 893], "film's_change": {"furthest_move": "Zn by 2.59 Å", "move_over_0.5_Å": "2 Zn and 4 O", "bonds_broken": "2 In–O and 3 Zn–O", "bonds_made": "1 In–O and 3 Zn–O"}, "atoms_within_3.5_Å_xyz": "H 0.00 0.00 0.00; O -0.66 -0.05 -0.74; O 1.21 0.27 1.20; Zn 0.25 0.20 -2.41; Zn -1.68 -1.68 -0.81; In 0.98 2.41 1.18; O -1.11 2.55 1.02; O 1.86 -1.03 -2.12; O 1.47 2.82 -0.85; In 0.89 -0.78 3.09; In 2.92 -1.63 -0.43; O -2.79 -1.74 0.83", "formation_energy_eV": {"r²SCAN": -1.49, "HSE06": -1.29, "DD-PBE0": -0.98, "HISS": -0.96, "HSE06, relaxed": -1.27}}, {"site": "O 142 (Zn4)", "its_metals_in_the_perfect_film_(and_how_many_O_each_has)": "Zn at 1.92 Å (4 O), Zn at 1.95 Å (4 O), Zn at 1.97 Å (4 O), Zn at 2.16 Å (4 O)", "hydrogen_is": "a hydroxyl", "hydrogen": [{"nearest_O_Å": 0.996, "next_O_Å": 1.71, "between_those_O_Å": 2.69, "nearest_O's_metals": "Zn at 1.94 Å (4 O), Zn at 2.00 Å (4 O), Zn at 2.18 Å (4 O)", "Bader_charge_e": 0.63}], "H's_wavenumbers_cm⁻¹": [3089, 1110, 982], "film's_change": {"furthest_move": "Zn by 2.47 Å", "move_over_0.5_Å": "1 Zn, 1 In and 1 O", "bonds_broken": "1 In–O and 3 Zn–O", "bonds_made": "1 In–O and 2 Zn–O"}, "atoms_within_3.5_Å_xyz": "H 0.00 0.00 0.00; O -0.09 -0.60 -0.79; O -0.01 1.26 1.16; Zn 1.30 -0.51 -2.14; Zn -1.30 2.26 0.10; Zn -0.70 -2.47 -0.44; O -2.50 0.71 -0.22; Zn -1.94 -0.14 -1.86; In 2.02 1.51 1.53; O 2.44 -0.72 1.53; Zn -1.08 0.78 2.66; Zn -2.99 -0.94 0.88; O 2.50 2.04 -0.47; O -1.72 -2.53 1.24; Zn 1.13 2.62 -1.74; O 0.95 1.22 -3.14", "formation_energy_eV": {"r²SCAN": -1.41, "HSE06": -1.16, "DD-PBE0": -0.86, "HISS": -0.81, "HSE06, relaxed": -1.14}}], "lowest_H⁻_at_charge_−1,_from_150_starts": [{"hydrogen_is": "H on metal", "hydrogen": [{"nearest_O_Å": 2.511, "its_metals": "Zn at 1.66 Å (3 O), In at 2.03 Å (5 O)", "Bader_charge_e": -0.45}], "H's_wavenumbers_cm⁻¹": [1515, 820, 605], "film's_change": {"furthest_move": "Zn by 0.95 Å", "move_over_0.5_Å": "1 Zn", "bonds_broken": "1 Zn–O"}, "atoms_within_3.5_Å_xyz": "H 0.00 0.00 0.00; Zn 0.30 1.08 1.22; In -1.79 -0.73 -0.61; O -0.73 -2.37 0.42; O -0.40 2.66 0.32; Zn 0.96 -1.28 -2.31; O 2.37 -1.09 -1.05; Zn 2.53 0.84 -0.90; O 2.24 1.48 0.97; O -0.95 -1.01 -2.50; Zn -0.66 -1.61 2.29; O -2.69 0.18 1.05; O -0.51 0.28 2.93; O -2.25 1.37 -1.52; Zn -2.27 2.11 0.34", "formation_energy_eV": {"r²SCAN": 1.3, "HSE06": 1.17, "DD-PBE0": 0.85, "HISS": 0.77, "HSE06, relaxed": 1.14}}, {"hydrogen_is": "H on metal", "hydrogen": [{"nearest_O_Å": 2.476, "its_metals": "Zn at 1.90 Å (4 O), In at 1.90 Å (4 O)", "Bader_charge_e": -0.43}], "H's_wavenumbers_cm⁻¹": [1258, 819, 710], "film's_change": {"furthest_move": "O by 0.42 Å"}, "atoms_within_3.5_Å_xyz": "H 0.00 0.00 0.00; Zn -0.77 1.73 0.08; In 1.73 0.60 0.52; Zn -1.98 -1.21 0.62; O -1.94 0.64 1.40; O 1.05 2.08 -0.88; O -0.59 -2.27 1.46; O 1.15 0.55 2.54; O 2.73 -1.24 0.45; O 1.03 -0.72 -2.77; Zn 1.24 -2.54 1.13; O -2.07 -1.93 -1.28; Zn -0.79 0.25 3.00; Zn 1.22 1.20 -2.61; O -1.64 2.81 -1.29", "formation_energy_eV": {"r²SCAN": 1.32, "HSE06": 1.17, "DD-PBE0": 0.85, "HISS": 0.81, "HSE06, relaxed": 1.15}}], "level_(+1/−1)_with_H⁻_alone_at_−1,_from_the_conduction_edge_eV": {"r²SCAN": 1.4, "HSE06": 1.23, "DD-PBE0": 0.92, "HISS": 0.86, "HSE06, relaxed": 1.2}, "methods_agree_on_its_sign": true, "lowest_hydroxyls_beside_two_trapped_electrons_at_charge_−1,_from_405_starts": [{"hydrogen_is": "a hydroxyl", "hydrogen": [{"nearest_O_Å": 0.998, "next_O_Å": 1.61, "between_those_O_Å": 2.59, "nearest_O's_metals": "Zn at 1.99 Å (4 O), In at 2.17 Å (4 O)", "Bader_charge_e": 0.62}], "trapped_electrons": {"of_the_highest_filled_level": "Zn with 3 O has 14% (and gains 0.45 e), Zn with 3 O has 11% (and gains 0.33 e), In with 4 O has 9% (and gains 0.34 e)", "closest_of_those_metals": "Zn–Zn at 2.49 Å, against 3.06 in the perfect film"}, "H's_wavenumbers_cm⁻¹": [3022, 1111, 941], "film's_change": {"furthest_move": "O by 2.18 Å", "move_over_0.5_Å": "1 O", "bonds_broken": "2 Zn–O"}, "atoms_within_3.5_Å_xyz": "H 0.00 0.00 0.00; O -0.11 0.00 0.99; O 0.22 0.33 -1.56; In 1.37 1.41 1.71; Zn 0.41 2.27 -1.34; Zn 0.17 -1.52 2.25; Zn 1.68 -0.76 -2.16; Zn -1.51 -2.44 -0.15; O 0.28 2.83 0.54; O -2.87 -0.92 -0.09; Zn -1.17 0.05 -2.80; O 0.23 -3.03 0.96; Zn -2.71 -0.21 1.78; Zn 3.32 0.03 0.53; O 2.97 -1.39 -0.81; Zn 2.07 -2.76 0.25", "formation_energy_eV": {"r²SCAN": 0.51, "HSE06": 0.34, "DD-PBE0": 0.02, "HISS": 0.06, "HSE06, relaxed": 0.31}}, {"hydrogen_is": "a hydroxyl", "hydrogen": [{"nearest_O_Å": 0.993, "next_O_Å": 1.65, "between_those_O_Å": 2.61, "nearest_O's_metals": "Zn at 1.95 Å (4 O), In at 2.17 Å (6 O)", "Bader_charge_e": 0.61}], "trapped_electrons": {"of_the_highest_filled_level": "In with 3 O has 24% (and gains 0.67 e), Zn with 3 O has 10% (and gains 0.20 e)", "closest_of_those_metals": "In–Zn at 2.67 Å, against 3.13 in the perfect film"}, "H's_wavenumbers_cm⁻¹": [3115, 1196, 881], "film's_change": {"furthest_move": "O by 0.95 Å", "move_over_0.5_Å": "2 O, 2 Zn and 1 In", "bonds_broken": "3 Zn–O", "bonds_made": "1 Zn–O"}, "atoms_within_3.5_Å_xyz": "H 0.00 0.00 0.00; O 0.99 -0.11 0.00; O -1.58 0.09 0.46; Zn -0.93 -0.81 2.00; Zn 1.23 -1.37 -1.46; Zn -1.22 1.97 0.70; In 1.94 1.18 1.47; O 0.41 -0.03 -2.76; O 0.26 0.68 2.85; O 0.67 2.78 0.73; O -1.13 2.48 -1.17; In 1.42 -2.05 1.77; Zn -1.16 1.14 -2.66; Zn -3.42 -0.31 0.12", "formation_energy_eV": {"r²SCAN": 0.62, "HSE06": 0.54, "DD-PBE0": 0.24, "HISS": 0.28, "HSE06, relaxed": 0.46}, "notes": ["Here, in r²SCAN and HSE06, the highest filled level lies over the conduction edge or within 0.3 eV of it, so in a larger cell the band may take its electrons."]}, {"hydrogen_is": "a hydroxyl", "hydrogen": [{"nearest_O_Å": 0.994, "next_O_Å": 1.69, "between_those_O_Å": 2.67, "nearest_O's_metals": "Zn at 2.08 Å (4 O), In at 2.22 Å (5 O), Zn at 2.25 Å (5 O)", "Bader_charge_e": 0.61}], "trapped_electrons": {"of_the_highest_filled_level": "In with 3 O has 14% (and gains 0.67 e), Zn with 3 O has 12% (and gains 0.37 e), Zn with 3 O has 7% (and gains 0.19 e)", "closest_of_those_metals": "In–Zn at 2.63 Å, against 3.40 in the perfect film"}, "H's_wavenumbers_cm⁻¹": [3137, 1057, 1011], "film's_change": {"furthest_move": "O by 3.20 Å", "move_over_0.5_Å": "3 O and 1 Zn", "bonds_broken": "2 In–O and 7 Zn–O", "bonds_made": "1 In–O and 5 Zn–O"}, "atoms_within_3.5_Å_xyz": "H 0.00 0.00 0.00; O -0.22 0.21 0.95; O 0.58 -0.02 -1.59; Zn 0.91 1.90 -1.39; Zn -1.07 2.08 1.19; In 1.62 1.18 1.72; O -2.30 -1.51 -0.04; O 0.80 2.64 0.42; Zn -2.09 -0.69 1.80; Zn -0.97 -0.08 -2.79; O 2.56 -0.67 1.62; Zn 0.93 -1.85 2.38; Zn -0.97 -3.01 -0.06; Zn 1.92 -1.18 -2.26; In -3.12 0.06 -1.29; O -0.78 -1.42 3.05", "formation_energy_eV": {"r²SCAN": 0.79, "HSE06": 0.6, "DD-PBE0": 0.29, "HISS": 0.35, "HSE06, relaxed": 0.57}, "notes": ["The film doesn't go back once this form is undone, but in r²SCAN stays 2.24 eV over where it began, which could hide a gain of its own."]}], "that_level_with_the_lower_of_H⁻_and_a_hydroxyl_beside_two_trapped_electrons_eV": {"r²SCAN": 1.0, "HSE06": 0.81, "DD-PBE0": 0.5, "HISS": 0.51, "HSE06, relaxed": 0.79}, "methods_agree_on_that_one's_sign": true, "notes": ["The defect was undone at 77 minima of charge +1, and the film gained under 0.05 eV at each."], "run_times": ["rough r²SCAN relaxations of a search, in our DFT code, 174 runs (153 to 154 atoms): 52 to 2,517 s each on 4 vCPUs (AMD EPYC, Intel Xeon).", "r²SCAN single points at the search's sites, with the search for lower states, in our DFT code, 4 runs (154 atoms): 25 to 82 s each on one H200.", "r²SCAN relaxation and single point, in our DFT code, 7 runs (154 atoms): 11 to 18 s each on one H200.", "single points in HSE06, DD-PBE0, HISS, with the search for lower states, in our DFT code, 15 runs (153 to 154 atoms): 33 to 58 s each on one H200.", "HSE06 relaxation and single point, in our DFT code, 8 runs (153 to 154 atoms): 17 to 25 s each on one H200.", "r²SCAN relaxation and single point, in our DFT code, 6 runs (153 to 154 atoms): 139 to 266 s each on 8 vCPUs (AMD EPYC, Intel Xeon).", "rough r²SCAN relaxations of a search, in our DFT code (153 atoms): 53 s on 8 vCPUs (AMD EPYC).", "single points in r²SCAN, HSE06, DD-PBE0, HISS, with the search for lower states, in our DFT code (153 atoms): 93 s on one H200.", "single points in HSE06, with the search for lower states, in our DFT code (153 atoms): 32 s on one H200.", "the whole cell's rough r²SCAN force constants, by finite differences, in our DFT code, 12 runs (154 atoms): 94 to 135 s each on one H200.", "r²SCAN saddle search and single point, in our DFT code, 7 runs (154 atoms): 11 to 20 s each on one H200.", "HSE06 saddle search and single point, in our DFT code, 7 runs (154 atoms): 20 to 32 s each on one H200.", "the molecule H₂ in each method, in our DFT code (2 atoms): 55 s on one H200.", "r²SCAN saddle search and single point, in our DFT code (154 atoms): 214 s on 8 vCPUs (AMD EPYC).", "single points in HSE06, DD-PBE0, HISS, with the search for lower states, in our DFT code (154 atoms): 44 s on one H100.", "HSE06 saddle search and single point, in our DFT code (154 atoms): 40 s on one H100.", "the whole cell's rough r²SCAN force constants, by finite differences, in our DFT code (154 atoms): 118 s on one H100.", "r²SCAN force constants by finite differences, in our DFT code, 7 runs (154 atoms): 9 to 17 s each on one H200.", "single points in HSE06, DD-PBE0, HISS, with the search for lower states, in our DFT code, 3 runs (154 atoms): 593 to 953 s each on 16 vCPUs (AMD EPYC, Intel Xeon).", "HSE06 relaxation and single point, in our DFT code, 3 runs (154 atoms): 356 to 649 s each on 16 vCPUs (AMD EPYC, Intel Xeon).", "r²SCAN force constants by finite differences, in our DFT code, 3 runs (154 atoms): 259 to 276 s each on 8 vCPUs (AMD EPYC)."]}